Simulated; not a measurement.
{"subject": "a clean grain boundary", "material": "Ag (fcc)", "boundary": "Σ3 (77-5)/(-1 -1 11)[1-10] asymmetric tilt boundary", "method": "Plane-wave PAW DFT in our DFT code, at 0 K, without vibrations or spin–orbit coupling. The cell is a periodic bicrystal of 70 atoms, with two equivalent boundaries about 13 Å apart. r²SCAN relaxed its atoms (to 0.01 eV/Å, from a shaken start in place of the program's test for saddles) and its third vector, with the other two held at r²SCAN's bulk lattice. The boundary's energy is the bicrystal's excess over the perfect crystal, on the same k-points in the plane. The work of separation is the energy to part one boundary into two faces in the same repeat, so it has no plastic work and no larger reconstruction. The faces are as the cut leaves them, and may keep part of the boundary. r²SCAN relaxed the faces on a coarser mesh, and their energy is on the bicrystal's. The values in PBEsol and RPBE are single points on r²SCAN's structures, scaled evenly to each method's own bulk volume. The bicrystal's mesh has 114 k-points, a Gaussian smearing of 0.15 eV is extrapolated to none, and the smooth cutoff's middle is 450 eV in r²SCAN, 450 eV in PBEsol and 450 eV in RPBE. The search for lower electronic states was on for these energies.", "search": "Potentials only proposed the structures. 2,345 trials, many with annealing, varied the grains' slide and the boundary's number of atoms, in repeats of up to 2 coincidence cells. Most ran on the learned potential NEP89, and the learned potential PET-MAD ranked the best. The first two searches, which were independent, ended on the same energy. r²SCAN relaxed 3 candidates, and this is the lowest that ended soundly, or the simplest within 0.003 J/m² plus 0.7% of it. The cut is the weakest that the potential found among 52 flat and wavy ones, with the two weakest compared in r²SCAN.", "lab_check": "This sort missed its lab check, of clean boundaries in metals. The median of three of our higher-energy boundaries stood for a polycrystal. The energies were measured hot, and ours are at 0 K. Works of separation are unchecked.", "our_tests": "These are of samples from all our crystals. Of 62 boundaries searched again, about three times as long and from other seeds, 4 fell by 3 to 5% in energy and no other by over 1%. In 30, grains 1.7 times as thick changed the energy by 1.3% on average (at most 6.5%), and the excess volume by 0.03 Å (10% of its mean). Relaxing 13 again, with no symmetry and the program's own tolerances and test for saddles, left 12 within 0.5%, while one grain of the other transformed. On six, VASP's r²SCAN was within 3% of our DFT code's in the work of separation, and in the energy within 4%, or 0.003 J/m² for a twin of 0.02.", "doubts": ["Some of these results are doubtful; see the notes after them."], "geometry": {"disorientation_deg": 60.0, "lower_grain's_directions": {"x": "[1-10]", "y": "[-5 -5 -14]"}, "r²SCAN_lattice_constants_A": [4.105, 4.105, 4.105], "in_series": ["the misorientation of the (111) twin, on other planes through [1-10], at 62.1° (the plane's inclination to (111))"]}, "boundary_energy_J_m2": {"r²SCAN": 0.372, "PBEsol": 0.444, "RPBE": 0.296}, "work_of_separation_J_m2": {"r²SCAN": 1.66, "PBEsol": 1.8, "RPBE": 0.96}, "agreement": "The methods agree on the sign of the boundary's energy, and span 40% of r²SCAN's value. The methods agree on the sign of the work of separation, and span 51% of r²SCAN's value.", "r²SCAN_plain_faces": {"about": "r²SCAN relaxed the perfect crystal's slab, 14 Å thick or more and in its smallest repeat, at the flat cut on this plane that the potential found weakest. Where the grains' planes differ, it's the mean of their two slabs. The work to those faces is the work of that cleaving less the boundary's energy.", "work_of_cleaving_the_perfect_crystal_J_m2": 2.03, "work_of_separation_to_those_faces_J_m2": 1.66}, "r²SCAN_form": {"about": "A bond joins atoms within 3.5 Å. An atom is disturbed if its nearest shells, of twelve or more atoms, lie, as a root mean square, over a tenth of the shortest bond from their places in either grain. A hole's radius is the distance from its middle to the nearest nucleus. Counts are for one boundary.", "excess_volume_A3_per_A2": 0.2, "repeat_in_coincidence_cells": 1, "repeat's_area_A2": 46.7, "the_boundary's_plane_is": "no mirror or glide plane", "disturbed_atoms_per_nm2": 30.0, "net_bonds_missing_per_nm2": 4.3, "bonds_cut_in_separation_per_nm2": 44.9, "shortest_distances_A": {"bicrystal": {"Ag–Ag": 2.75}, "bulk": {"Ag–Ag": 2.9}}, "roomiest_hole's_radius_A": {"bicrystal": 2.2, "bulk": 2.05}}, "r²SCAN_sites": {"about": "The 12 most disturbed of the boundary's unlike sites, and then the bulk's.", "columns": ["element", "height_over_the_boundary_A", "in_each_repeat", "bonds", "shortest_bond_A", "mean_bond_A", "voronoi_volume_A3", "bader_charge_e"], "rows": [["Ag", -0.37, 1, 11, 2.78, 2.9, 17.7, -0.02], ["Ag", 0.56, 1, 11, 2.8, 2.89, 17.8, 0.0], ["Ag", -2.78, 1, 11, 2.75, 2.89, 17.8, 0.0], ["Ag", -0.35, 1, 11, 2.75, 2.9, 17.9, 0.0], ["Ag", 3.08, 1, 11, 2.8, 2.88, 17.7, 0.0], ["Ag", 0.9, 1, 13, 2.85, 3.03, 18.7, 0.01], ["Ag", 2.91, 1, 11, 2.79, 2.85, 17.2, -0.01], ["Ag", 0.73, 1, 12, 2.78, 2.89, 16.8, -0.01], ["Ag", -2.6, 1, 13, 2.9, 3.02, 18.8, 0.01], ["Ag", -1.4, 1, 11, 2.78, 2.85, 16.9, -0.02], ["Ag", -0.23, 1, 13, 2.81, 3.02, 18.6, 0.01], ["Ag", -2.59, 1, 11, 2.78, 2.84, 16.8, -0.02], ["Ag", "bulk", null, 12, 2.9, 2.9, 17.3, 0.0]]}, "r²SCAN_other_forms": [{"repeat_in_coincidence_cells": 1, "boundary_energy_J_m2": 0.373, "excess_volume_A3_per_A2": 0.21}, {"repeat_in_coincidence_cells": 1, "boundary_energy_J_m2": 0.383, "excess_volume_A3_per_A2": 0.23}], "r²SCAN_structure": {"about": "The relaxed bicrystal, in Cartesian Å. One boundary lies at z = 13.15, and the other at about 1.", "cell": [[2.903, 0.0, 0.0], [1.451, 16.096, 0.0], [1.425, 2.987, 26.304]], "atoms": ["Ag 1.46 5.85 0.09", "Ag 2.91 11.60 0.89", "Ag 2.92 14.41 1.01", "Ag 1.46 1.25 1.03", "Ag 1.46 9.45 2.06", "Ag 2.91 6.92 2.36", "Ag 1.46 4.38 2.48", "Ag 2.91 2.09 3.25", "Ag 1.46 13.12 3.26", "Ag 2.91 15.70 3.44", "Ag 2.91 10.74 4.07", "Ag 1.46 8.15 4.56", "Ag 2.90 5.59 4.83", "Ag 1.45 3.19 5.40", "Ag 2.90 0.70 5.72", "Ag 2.90 14.20 5.78", "Ag 1.45 11.78 6.25", "Ag 2.90 9.33 6.74", "Ag 1.45 6.77 7.07", "Ag 2.90 4.32 7.57", "Ag 1.45 1.90 8.03", "Ag 4.35 15.40 8.09", "Ag 2.90 12.90 8.41", "Ag 1.45 10.51 8.98", "Ag 2.90 7.95 9.25", "Ag 1.45 5.36 9.74", "Ag 2.90 16.49 10.37", "Ag 2.90 2.97 10.55", "Ag 4.35 14.01 10.56", "Ag 2.90 11.72 11.34", "Ag 1.44 9.18 11.45", "Ag 2.89 6.64 11.76", "Ag 2.89 14.85 12.78", "Ag 1.44 1.68 12.81", "Ag 1.44 4.49 12.92", "Ag 2.89 10.24 13.72", "Ag 1.44 7.69 13.88", "Ag 4.34 12.75 14.05", "Ag 4.34 16.17 14.76", "Ag 2.89 2.92 14.98", "Ag 2.89 5.71 15.31", "Ag 2.89 8.65 16.07", "Ag 2.89 11.49 16.23", "Ag 2.89 14.31 16.35", "Ag 2.89 17.30 16.91", "Ag 1.44 4.02 17.24", "Ag 1.44 6.81 17.65", "Ag 4.34 9.85 18.16", "Ag 4.34 12.74 18.38", "Ag 4.34 15.56 18.67", "Ag 2.89 2.35 19.16", "Ag 2.89 5.16 19.52", "Ag 2.89 8.02 19.82", "Ag 2.89 11.06 20.29", "Ag 2.89 13.93 20.59", "Ag 2.89 16.74 20.96", "Ag 1.44 3.52 21.45", "Ag 4.34 6.35 21.73", "Ag 4.34 9.23 21.95", "Ag 4.34 12.27 22.47", "Ag 4.34 15.06 22.87", "Ag 4.34 17.88 23.20", "Ag 2.89 4.78 23.76", "Ag 2.89 7.60 23.89", "Ag 2.89 10.43 24.05", "Ag 2.89 13.38 24.80", "Ag 2.89 16.16 25.14", "Ag 1.44 2.92 25.36", "Ag 4.34 6.33 26.07", "Ag 4.34 11.39 26.23"]}, "notes_on_the_results": {"doubts": ["The grains are distorted even in their middles (an atom's neighbours lie up to 0.22 Å from their places), so the two boundaries interact. ", "Its other forms may differ from it only in their grains' thickness."]}, "run_times": ["search for the boundary's low forms, on the learned potential NEP89 (in LAMMPS) and the learned potential PET-MAD, 2 runs: 810 to 900 s each on 16 vCPUs (AMD EPYC, Intel Xeon).", "r²SCAN relaxation of the bulk, in our DFT code (1 atoms): 17 s on 16 vCPUs (AMD EPYC).", "r²SCAN relaxation of one form of the boundary, with single points of it and of the perfect crystal, in our DFT code, 3 runs (70 atoms): 874 to 1,160 s each on 16 vCPUs (AMD EPYC 9755, Intel Xeon 6975P-C).", "r²SCAN single points of the bicrystal and the perfect crystal, in our DFT code (70 atoms): 1,016 s on 16 vCPUs (AMD EPYC 9R45).", "search for the weakest cut, on the learned potential PET-MAD (70 atoms): 92 s on 16 vCPUs (AMD EPYC).", "r²SCAN relaxation and single point of the cleaved cell, in our DFT code, 2 runs (70 atoms): 1,902 to 4,606 s each on 16 vCPUs (Intel Xeon).", "PBEsol relaxation of the bulk, in our DFT code (1 atoms): 20 s on 16 vCPUs (AMD EPYC).", "PBEsol single points of the bicrystal and the perfect crystal, in our DFT code (70 atoms): 33 s on one H100.", "PBEsol single point of the cleaved cell, in our DFT code (70 atoms): 28 s on one H100.", "RPBE relaxation of the bulk, in our DFT code (1 atoms): 13 s on 16 vCPUs (AMD EPYC).", "RPBE single points of the bicrystal and the perfect crystal, in our DFT code (70 atoms): 42 s on one H100.", "RPBE single point of the cleaved cell, in our DFT code (70 atoms): 38 s on one H100.", "r²SCAN single points of the bicrystal and the perfect crystal, in our DFT code, 2 runs (70 atoms): 67 to 106 s each on one H100.", "search for the perfect crystal's weakest flat cut, on the learned potential PET-MAD (38 atoms): 33 s on 8 vCPUs (AMD EPYC).", "r²SCAN relaxation and single point of the cleaved cell, in our DFT code, 2 runs (38 atoms): 27 to 28 s each on one H100."]}